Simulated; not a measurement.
{"formula": "RuPdGaAl", "space_group": "Pmmm", "property": "electric field gradients and quadrupole couplings", "method": {"name": "r²SCAN", "program": "our DFT code", "known_error": "In our tests on 74 crystals, 83 quadrupole couplings of various elements lay typically 10% from the measured ones, and within 25% four times in five, though small ones can be far off."}, "notes": ["The gradients are for atoms at rest. Vzz is the tensor's principal value of largest size. A coupling is the size of eQVzz/h, for the isotope's tabulated quadrupole moment Q (Stone, IAEA, INDC(NDS)-0833, 2021).", "The gradient at Pd is what is left of large parts that cancel. In our repeats of gradients over 0.3 × 10²¹ V/m² that passed our other checks, our DFT code's and VASP's sizes differed by over a quarter at 3 of 36 sites of Pd and 12 of 55 of Pt."], "caution": "Some of these results are doubtful; see the notes after them.", "values": {"sites": {"Ru": {"Vzz_1e21_V_per_m2": 0.93, "asymmetry": 0.29, "isotope": "101Ru", "quadrupole_coupling_size_MHz": 10.3, "highest_NQR_line_MHz": 3.05}, "Pd": {"Vzz_1e21_V_per_m2": 6.1, "asymmetry": 0.08, "isotope": "105Pd", "quadrupole_coupling_size_MHz": 97.4, "highest_NQR_line_MHz": 29.2}, "Ga": {"Vzz_1e21_V_per_m2": 4.24, "asymmetry": 0.89, "isotope": "69Ga", "quadrupole_coupling_size_MHz": 17.5, "highest_NQR_line_MHz": 9.85}, "Al": {"Vzz_1e21_V_per_m2": 1.48, "asymmetry": 0.12, "Vzz_axis": "along b", "isotope": "27Al", "quadrupole_coupling_size_MHz": 5.24, "highest_NQR_line_MHz": 1.57}}}, "structure": {"cell": {"a": 3.08, "b": 4.203, "c": 4.226}, "sites": [["Ru", "1a", 0, 0, 0], ["Pd", "1g", 0, 0.5, 0.5], ["Ga", "1f", 0.5, 0.5, 0], ["Al", "1d", 0.5, 0, 0.5]], "relaxed_in": "r²SCAN", "starting_structure": "a calculated one from the Alexandria database"}, "ground_state": {"method": "r²SCAN", "program": "our DFT code", "energy_above_hull_meV_per_atom": 26, "magnetic_order": "none"}, "notes_on_the_results": {"notes": ["By Löwdin's projections, Al's p orbital along the axis of Vzz holds 0.68 electrons, and the two across it 0.72 each on average. These counts move charge from anions to cations, so they compare only between sites with like neighbours, and to about 0.03 electron. In our tests an imbalance of under 0.2 electron followed the gradient poorly.", "At Ru, Pd and Ga, a coarser mesh of k-points may change the gradient by up to a quarter, or by 0.04 × 10²¹ V/m² where it is small.", "Where the asymmetry is near 1, Vzz's sign and axis say little."]}, "run_times": {"this_property": ["Our DFT code, r²SCAN single point with electric field gradients, 2 runs (4 atoms): 11 s (6,916 k-points) and 24 s (17,784 k-points) on 16 vCPUs (AMD EPYC).", "Our DFT code, r²SCAN single point (4 atoms, 3,630 k-points): 24 s on 4 vCPUs (AMD EPYC).", "Together these used 11 vCPU-minutes."]}}